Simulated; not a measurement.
{"formula": "Cs2O", "space_group": "R-3m", "property": "band gap under pressure", "method": {"name": "r²SCAN+rVV10, from cells of slightly less and more volume with the shape and atoms relaxed, at 0 K", "program": "dft", "known_error": "In our tests of r²SCAN on nine mostly stiff crystals without moments, the gap's dE/d ln V was on average 1.0 eV from the measured one and its dE/dP 7 meV per GPa, though a soft crystal's error per GPa can be many times that."}, "notes": ["Its molecules, chains or layers are only weakly bound to one another, so the modulus, and any slope per GPa, is rough.", "The remaining notes are on the crystal's structure and ground state.", "The gap in r²SCAN+rVV10 is typically 20 to 30% too narrow, by our tests."], "values": {"gap_slope_with_pressure_meV_per_GPa": 369, "gap_slope_with_log_volume_eV": -5.17, "least_direct_gap_slope_with_log_volume_eV": -6.0, "hydrostatic_bulk_modulus_GPa": 14.0}, "structure": {"cell": {"a": 4.132, "c": 19.421}, "sites": [["Cs", "6c", 0, 0, 0.2553], ["O", "3a", 0, 0, 0]], "relaxed_in": "r²SCAN+rVV10", "starting_structure": "a measured one from the Crystallography Open Database"}, "ground_state": {"method": "r²SCAN+rVV10", "program": "dft", "energy_above_hull_meV_per_atom": 0, "band_gap_eV": 1.57, "magnetic_order": "none"}, "notes_on_the_results": {"notes": ["With 2% less and more volume (steps of 0.02 in ln V), and the shape and atoms relaxed, the pressure changes by +0.30 and −0.26 GPa, which is a bulk modulus of 14.0 GPa. Each 1% of volume changes a by 0.21% and c by 0.58%.", "The r²SCAN+rVV10 gap changes by +105 meV when squeezed and by −102 meV when stretched, so dE/d ln V is −5.17 eV and dE/dP is 369.4 meV per GPa.", "The least direct gap changes by +122 meV when squeezed and by −118 meV when stretched, so its dE/d ln V is −6.00 eV and its dE/dP is 428.7 meV per GPa."]}, "run_times": {"this_property": ["r²SCAN+rVV10 relaxation in a fixed cell, 5 runs (3 atoms, 500 k-points): from 7 s (1 step) to 15 s (2 steps) on 4 vCPUs (AMD EPYC), summing to 56 s.", "r²SCAN+rVV10 single point with band energies, 3 runs (3 atoms, 108 k-points, bands at 40 k-points): 5 to 9 s each on 4 vCPUs (AMD EPYC), summing to 19 s.", "Together these used 5.0 vCPU-minutes."]}}